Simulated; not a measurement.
{"formula": "Ag4CuCl8", "space_group": "C2/m", "property": "magnetic ground state among collinear orders", "method": {"name": "r²SCAN+rVV10", "program": "dft", "known_error": "On oxides and halides that come out as metals without a U in our tests, it told rightly whether a magnet has a net moment or is an antiferromagnet in 25 of 44, and gave moments to 32 of 38 that have no magnetic order. Its competing phases and elements may have used any of our builds. Put on one zero, their energies agreed within 0.13 meV per atom in nine of ten, but about one magnetic run in fifty ended in another state."}, "notes": ["The moments are spins alone, and a site's is that within a sphere whose radius is about 0.4 of its atom's shortest bond.", "A label such as Ag1 counts that element's sites, in the structure's order.", "r²SCAN binds monovalent Cu in halides too weakly against divalent Cu and the metal, by 0.3 to 0.5 eV for each Cu atom in our tests against measurement. So it makes the real CuCl, CuBr and CuI unstable, and halides with less Cu too stable.", "Without a U, r²SCAN+rVV10 can turn an insulating oxide or halide with moments into a metal.", "r²SCAN+rVV10 can give a metal moments that are too large, or that the real one lacks, and can choose the wrong order."], "caution": "Some of these results are doubtful; see the notes after them.", "structure": {"cell": {"a": 13.671, "b": 7.259, "c": 7.11, "beta": 123.76}, "sites": [["Ag", "2a", 0, 0, 0], ["Ag", "2b", 0, 0.5, 0], ["Ag", "4e", 0.25, 0.25, 0], ["Cu", "2c", 0, 0, 0.5], ["Cl", "4i", 0.2529, 0, 0.2407], ["Cl", "4i", 0.2755, 0, 0.7746], ["Cl", "8j", -0.008, 0.2257, 0.7142]], "relaxed_in": "r²SCAN+rVV10", "starting_structure": "a calculated one from the Alexandria database"}, "values": {"magnetic_order": "ferrimagnetic", "kind_of_order_is_decided_in_this_method": false, "net_moment_μB_per_formula_unit": 0.06, "magnetisation_T": 0.002, "site_moments_μB": {"Ag1": -0.19, "Ag2": -0.06, "Ag3": 0.29, "Cu": -0.5, "Cl1": 0.2, "Cl2": 0.15, "Cl3": -0.12}, "spin_polarisation_at_fermi_level_percent": -55, "list_of_orders": [{"order": "parallel spins", "energy_meV_per_magnetic_atom": 0}, {"order": "the ground state's order (spins opposed in none of the Ag1–Cu pairs at 3.56 Å, none of the Ag3–Ag3 pairs at 3.63 Å and all of the Ag3–Cu pairs at 3.76 Å)", "energy_meV_per_magnetic_atom": 1.1}, {"order": "spins opposed in none of the Ag3–Ag3 pairs at 3.63 Å and half of the Ag3–Cu pairs at 3.76 Å (0.3 μB on only 2/3 of the Ag)", "energy_meV_per_magnetic_atom": 1.2}, {"order": "spins opposed in all of the Ag1–Cu pairs at 3.56 Å, none of the Ag3–Ag3 pairs at 3.63 Å and all of the Ag3–Cu pairs at 3.76 Å", "energy_meV_per_magnetic_atom": 2.4}]}, "ground_state": {"method": "r²SCAN+rVV10", "program": "dft", "energy_above_hull_meV_per_atom": 48}, "notes_on_the_results": {"notes": ["By their coarse meshes of k-points, the list's energies can be several meV off.", "The polarisation is averaged over about 0.1 eV, and is negative since it favours the minority spin.", "The crystal's relaxation moved far from the starting structure.", "The magnetic order is undecided, since the lowest states are too close to rank with confidence. One of them has a net moment of 2.2 μB per formula unit, and the values are for another. Spins are parallel out to 3.63 Å, and opposed in all of the Ag3–Cu pairs at 3.76 Å. That leaves out the Ag atoms with smaller moments.", "This is the lowest state found from 18 collinear starts. The list's distances and energies, per magnetic atom, are from rougher runs with fewer k-points, on the structure relaxed from parallel spins. With the full k-points, and relaxed only where that promised a gain, this state lies 0.4 meV per magnetic atom below parallel spins. Relaxing this order promised next to no gain, so its structure is the one to which the parallel start relaxed. The list leaves out further states, from +9.4 up. The atoms that count as magnetic here are half of the Ag and all of the Cu."]}}